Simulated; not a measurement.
{"formula": "Na3AgS2", "space_group": "Ibam", "property": "Bader charges", "method": {"name": "r²SCAN, with Bader's analysis of the density", "program": "our DFT code", "known_error": "In our tests on over 100 crystals, our DFT code's and VASP's mean charges of an element differed by 0.01 e in the median, and by about 0.3 e at most, in perchlorates, where our DFT code's match a calculation with all the electrons."}, "notes": ["A Bader charge is not an oxidation state: in a salt it's usually smaller, and in an alloy it also counts how the atoms share the space.", "Our own script averages the atoms' charges, and gives any maximum of the density on a bond between two like atoms of a non-metal or metalloid to those atoms.", "The remaining notes are on the crystal's structure and ground state.", "r²SCAN puts Cu's and Ag's filled d levels too high, so such a compound's gap is typically 0.6 to 1.1 eV too narrow, and can close."], "caution": "The crystal's structure or ground state is in some doubt; see the notes after the results.", "values": {"mean_charges_e": {"Na": 0.84, "Ag": 0.18, "S": -1.35}, "mean_basin_volumes_Å3": {"Na": 9.9, "Ag": 29.6, "S": 39.5}}, "structure": {"cell": {"a": 6.4, "b": 12.566, "c": 6.876}, "sites": [["Na", "4a", 0, 0, 0.25], ["Na", "8g", 0, 0.2665, 0.25], ["Ag", "4d", 0.5, 0, 0], ["S", "8j", 0.2302, 0.1313, 0]], "relaxed_in": "r²SCAN", "starting_structure": "a measured one from the Crystallography Open Database"}, "ground_state": {"method": "r²SCAN", "program": "our DFT code", "energy_above_hull_meV_per_atom": 0, "magnetic_order": "none"}, "notes_on_the_results": {"notes": ["The remaining notes are on the crystal's structure and ground state.", "Learned potentials relaxed some other structures of this formula and put them higher, and DFT didn't calculate them, so one may still be lower."]}, "run_times": {"this_property": ["Our DFT code, r²SCAN single point with Bader charges (12 atoms, 147 k-points): 14 s on 4 vCPUs (AMD EPYC)."]}}